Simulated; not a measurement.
{"formula": "Cs2GeCl5F", "space_group": "I4mm", "property": "Bader charges", "method": {"name": "r²SCAN+rVV10, with Bader's analysis of the density", "program": "our DFT code", "known_error": "In our tests on over 100 crystals, our DFT code's and VASP's mean charges of an element differed by 0.01 e in the median, and by about 0.3 e at most, in perchlorates, where our DFT code's match a calculation with all the electrons."}, "notes": ["A Bader charge is not an oxidation state: in a salt it's usually smaller, and in an alloy it also counts how the atoms share the space.", "Our own script averages the atoms' charges, and gives any maximum of the density on a bond between two like atoms of a non-metal or metalloid to those atoms.", "The remaining notes are on the crystal's structure and ground state.", "The gap of a halide in r²SCAN+rVV10 is typically 25 to 35% too narrow, by our tests."], "values": {"mean_charges_e": {"Cs": 0.88, "Ge": 2.1, "Cl": -0.62, "F": -0.75}, "mean_basin_volumes_Å3": {"Cs": 36.0, "Ge": 8.2, "Cl": 30.0, "F": 17.8}}, "structure": {"cell": {"a": 7.065, "c": 10.162}, "sites": [["Cs", "4b", 0, 0.5, 0], ["Ge", "2a", 0, 0, 0.249], ["Cl", "2a", 0, 0, 0.4774], ["Cl", "8c", 0.2314, 0.2314, 0.2481], ["F", "2a", 0, 0, 0.0723]], "relaxed_in": "r²SCAN+rVV10", "starting_structure": "a calculated one from the Alexandria database"}, "ground_state": {"method": "r²SCAN+rVV10", "program": "our DFT code", "energy_above_hull_meV_per_atom": 17, "magnetic_order": "none"}, "notes_on_the_results": {"notes": ["The basins leave out 2% of the cell, where the density is under 0.001 electrons per bohr³."]}, "run_times": {"this_property": ["Our DFT code, r²SCAN+rVV10 single point with Bader charges (9 atoms, 144 k-points): 22 s on 4 vCPUs (Intel Xeon)."]}}